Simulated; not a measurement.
{"formula": "CaIrGe3", "space_group": "I4mm", "property": "surface energy and work function", "of": {"face": "(0 0 1)", "terminations": ["half a plane of Ca, with Ge at 0.88 Å beneath it as cut", "half a plane of Ca, with Ir at 1.49 Å beneath it as cut"]}, "method": {"name": "r²SCAN on a slab", "program": "dft", "known_error": "In our r²SCAN tests, work functions were 0.2 eV too low on average and up to 0.7 (37 faces of 16 crystals), and five elements' mean surface energies within 21% of measurement; compounds' are untested."}, "notes": ["The surface stress is rough: in our test on one face of a metal, it went from 0.8 to 1.9 N/m with the mesh and the thickness.", "The cut leaves half of one plane on each side, and a face that ends in a whole plane can have very different values.", "The cut breaks 30.8 Ca–Ge (3.24 to 3.37 Å), 12.8 Ca–Ir (3.46 to 3.51 Å) and 5.1 Ir–Ge (2.37 Å) bonds per nm², for the two new faces together.", "The slab's two sides differ, so its energy and stress are their means, and any pair of numbers is in the order of the terminations.", "The slab is bare and stoichiometric. A learned potential (PET-OMat) chose its cut and starting positions, from which r²SCAN relaxed it, with its middle held. A reconstruction may have been missed, and no other thickness was tried.", "The values leave out spin–orbit coupling."], "values": {"mean_surface_energy_J_per_m2": 1.35, "work_function_eV": [3.32, 3.02], "mean_tensile_surface_stress_averaged_over_directions_N_per_m": 0.7, "outer_atoms_move_out_from_slab_middle_A": [{"Ca": -0.33}, {"Ca": -0.47}]}, "structure": {"cell": {"a": 4.413, "c": 10.004}, "sites": [["Ca", "2a", 0, 0, 0], ["Ir", "2a", 0, 0, 0.3511], ["Ge", "2a", 0, 0, 0.5877], ["Ge", "4b", 0, 0.5, 0.245]], "relaxed_in": "r²SCAN", "starting_structure": "a calculated one, made by putting other elements into a structure from the Materials Project or the Crystallography Open Database and relaxing it with the learned potential PET-OMat", "slab": {"atoms": 30, "thickness_A": 15.0, "surface_cell": {"a": 4.41, "b": 8.83, "gamma": 90.0}}}, "ground_state": {"method": "r²SCAN", "program": "dft", "energy_above_hull_meV_per_atom": 1, "magnetic_order": "none"}, "notes_on_the_results": {"notes": ["Another cut of this face gives 1.38 J/m², as the mean of its two sides.", "Another cut of this face gives 1.27 J/m², as the mean of its two sides."]}, "run_times": {"this_property": ["The learned potential PET-OMat, first guess at the structure, which DFT may not use (5 atoms): 10 s on 4 vCPUs (AMD EPYC).", "The learned potential PET-OMat, screening and relaxations of candidate slabs, 3 runs (at most 112 atoms): from 28 s (1 face) to 3.3 min (12 faces) on 16 vCPUs (AMD EPYC), summing to 4.3 min.", "r²SCAN relaxation in a fixed cell, 6 runs (cell with vacuum): from 17 s (15 atoms, 81 k-points, 5 steps) to 95 s (40 atoms, 35 k-points, 7 steps) on 16 vCPUs (AMD EPYC), summing to 5.8 min.", "r²SCAN single point, 8 runs: from 33 s (10 atoms, 1,053 k-points) to 1.8 min (40 atoms, 70 k-points, cell with vacuum) on 16 vCPUs, summing to 8.2 min.", "r²SCAN single point, 4 runs: from 17 s (5 atoms, 13×13×13 k-mesh) to 68 s (5 atoms, 2,340 k-points) on 4 vCPUs, summing to 3.3 min.", "Together these used 5.1 vCPU-hours.", "These runs were for 6 cuts of its faces together."]}}